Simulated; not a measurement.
{"formula": "Au10Zn6Ga", "space_group": "P-31m", "property": "relaxed structure and formation energy", "method": {"name": "r²SCAN", "program": "dft", "known_error": "On alloys and other crystals with few anions or none in our tests, it missed measured formation enthalpies by 0.05 eV per atom and volumes by 1.5% on average. Its competing phases and elements may have used any of our builds. Put on one zero, their energies agreed within 0.13 meV per atom in nine of ten, but about one magnetic run in fifty ended in another state."}, "notes": ["A learned potential took the relaxation's first steps, and DFT finished it. No distortion of lower symmetry was looked for, except any that an order of spins or orbitals brings, so the crystal may be unstable against one.", "The values with spin–orbit coupling rest on a further run, with no atom moved. All the others leave it out.", "The hull is built from a list of measured and predicted phases of these elements, in the same method. Most of those were relaxed by a learned potential and then loosely by DFT, which in a few left the potential's cell as it was.", "In our tests the cohesive energies of 22 transition metals missed by 0.4 eV per atom on average, and a compound carries its elements' errors in proportion.", "The states at the Fermi level are averaged over about 0.1 eV.", "A label such as Au1 counts that element's sites, in the structure's order.", "The formation energy is relative to fcc Au, hcp Zn and α-Ga.", "Our list of phases has no other structure of this formula, so none was compared."], "structure": {"cell": {"a": 7.684, "c": 5.472}, "sites": [["Au", "2c", "1/3", "2/3", 0], ["Au", "2d", "1/3", "2/3", 0.5], ["Au", "6k", 0.2737, 0, 0.3007], ["Zn", "6k", 0.3768, 0, 0.7876], ["Ga", "1a", 0, 0, 0]], "relaxed_in": "r²SCAN", "before_relaxation": {"source": "a calculated one from the Alexandria database", "space_group": "P-31m", "cell": {"a": 7.789, "c": 5.523}, "sites": [["Au", "2c", "1/3", "2/3", 0], ["Au", "2d", "1/3", "2/3", 0.5], ["Au", "6k", 0.275, 0, 0.3014], ["Zn", "6k", 0.3768, 0, 0.789], ["Ga", "1a", 0, 0, 0]]}}, "values": {"formation_energy_eV_per_atom": -0.158, "energy_above_hull_meV_per_atom": 44, "cohesive_energy_eV_per_atom": 2.86, "band_gap_eV": 0.0, "states_at_fermi_level_per_eV_per_atom": 0.27, "unenhanced_sommerfeld_coefficient_mJ_per_K2_per_mol_of_atoms": 0.63, "density_g_per_cm3": 14.43, "volume_Å3_per_atom": 16.46, "magnetic_order": "none", "formation_energy_with_spin_orbit_eV_per_atom": -0.161, "band_gap_with_spin_orbit_eV": 0.0, "states_at_fermi_level_with_spin_orbit_per_eV_per_atom": 0.27, "dimensions_of_bonding": 3, "is_polar": false, "nearest_neighbours_Å": {"Au–Zn": 2.64, "Au–Ga": 2.67, "Au–Au": 2.74}, "neighbours": {"Au1": "6 Zn at 2.68 Å and 2 Au at 2.74 Å", "Au2": "8 Au (2 at 2.74 and 6 at 3.02 Å) and 6 Zn at 2.88 Å", "Au3": "5 Zn at 2.64 to 2.92 Å, 1 Ga at 2.67 Å and 4 Au (2 at 3.02 and 2 at 3.03 Å)", "Zn": "9 Au at 2.64 to 2.92 Å, 1 Zn at 3.00 Å and 1 Ga at 3.12 Å", "Ga": "6 Au at 2.67 Å and 6 Zn at 3.12 Å"}, "lowest_mixture_of_other_formulas": [{"formula": "Au5Zn3", "space_group": "Ibam", "share_of_atoms": 0.706, "formation_energy_eV_per_atom": -0.192, "structure_is_from": "the Materials Project"}, {"formula": "AuZn", "space_group": "P2_13", "share_of_atoms": 0.176, "formation_energy_eV_per_atom": -0.232, "structure_is_by_analogy": true}, {"formula": "AuGa", "space_group": "Pnma", "share_of_atoms": 0.118, "formation_energy_eV_per_atom": -0.219, "structure_is_from": "the Materials Project"}], "energy_above_that_mixture_meV_per_atom": 44}, "notes_on_the_results": {"notes": ["The AuZn in the mixture lies 10 meV per atom below a measured form, which is in space group Pm-3m (COD 1510322).", "No lower state came from starting with parallel spins."]}, "run_times": {"relaxation_and_ground_state": ["The learned potential PET-MAD, first guess at the structure, which DFT may not use (17 atoms): 14 s on 4 vCPUs (AMD EPYC).", "r²SCAN single point, 2 runs (17 atoms): 25 s (175 k-points, light settings) and 35 s (45 k-points, spin-polarised) on 4 vCPUs (Intel Xeon).", "r²SCAN single point, 3 runs (17 atoms): from 9 s (324 k-points) to 13 s (175 k-points, spin-polarised, light settings) on 16 vCPUs (Intel Xeon), summing to 33 s.", "r²SCAN relaxation, 2 runs (17 atoms): 11 s (175 k-points, 6 steps) and 16 s (324 k-points, 5 steps) on 16 vCPUs (Intel Xeon).", "r²SCAN single point with band energies (17 atoms, 175 k-points, bands at 95 k-points): 33 s on 16 vCPUs (Intel Xeon).", "r²SCAN single point with density of states (17 atoms, 81 k-points, 648-point k-mesh for the density of states): 13 s on 16 vCPUs (Intel Xeon).", "r²SCAN+SOC single point with density of states (17 atoms, 81 k-points, 648-point k-mesh for the density of states): 61 s on 16 vCPUs (Intel Xeon).", "Together these used 49 vCPU-minutes."]}}